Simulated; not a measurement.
{"formula": "Er3Al5O12", "space_group": "Ia-3d", "property": "relaxed structure and ground state", "method": {"name": "PBEsol", "program": "our DFT code", "in_general": "The crystal is relaxed with density functional theory in our DFT code, a plane-wave PAW code, using PBEsol, a GGA functional, with spin. DFT starts from a learned potential's guess (PET-MAD or PET-OMat) where that lies near the starting structure, and from the starting structure too where the guess goes far. A few collinear magnetic orders are tried wherever a moment survives, and the relaxation keeps the starting symmetry unless such an order lowers it. All this is at 0 K, for perfectly ordered crystals, without zero-point energy, spin–orbit coupling, a Hubbard U or long-range dispersion forces.", "caveats": ["Holding 4f in the core can leave false steps in formation energy against La and Lu, which keep it in the valence. We haven't measured them in PBEsol. A frozen 4f shell overstates the lanthanides' contraction. In our r²SCAN tests against measured cells, insulators' volumes were typically 2% too large with Pr or Nd and 1 to 2% too small with Dy to Tm, against 0.5% too large with Y, La or Lu.", "Our PAW files hold the 4f electrons of Er in the core, as those of a trivalent ion, so its 4f moments and levels are left out unless a method treats that shell by name."]}, "notes": ["Er is calculated as trivalent, with its 4f electrons held in the core, so their moment and levels are left out. Its PAW file is pslibrary's, regenerated by Quantum ESPRESSO 7.5's atomic code with an added f projector that was set by agreement with VASP.", "Holding 4f in the core can leave false steps in formation energy against La and Lu, which keep it in the valence. We haven't measured them in PBEsol. A frozen 4f shell overstates the lanthanides' contraction. In our r²SCAN tests against measured cells, insulators' volumes were typically 2% too large with Pr or Nd and 1 to 2% too small with Dy to Tm, against 0.5% too large with Y, La or Lu."], "values": {"volume_Å3_per_atom": 10.59, "density_g_per_cm3": 6.49, "formation_energy_eV_per_atom": -3.368, "band_gap_eV": 4.71, "least_direct_gap_eV": 4.71, "magnetic_order_without_4f_moments": "none"}, "structure": {"cell": {"a": 11.923}, "sites": [["Er", "24c", 0.125, 0, 0.25], ["Al", "16a", 0, 0, 0], ["Al", "24d", 0.375, 0, 0.25], ["O", "96h", 0.0296, 0.0525, 0.6493]], "relaxed_in": "PBEsol", "starting_structure": "a measured one from the Crystallography Open Database", "before_relaxation": {"space_group": "Ia-3d", "cell": {"a": 11.983}, "sites": [["Er", "24c", 0.125, 0, 0.25], ["Al", "16a", 0, 0, 0], ["Al", "24d", 0.375, 0, 0.25], ["O", "96h", 0.0303, 0.051, 0.649]]}}, "measured": ["Measured at 295 K: a = 11.983 Å (Dobrzycki et al., Inorganic Chemistry, 2004; COD 4312132). The relaxed volume is 1.5% smaller. In the measured cell, the relaxed fractional coordinates put every atom within 0.02 Å of its measured place."], "notes_on_the_results": {"notes": ["Relaxed Er₃Al₅O₁₂: space group Ia-3d, 80 atoms in the primitive cell, 10.59 Å³ per atom, 6.49 g/cm³", "Neighbours: Er has 8 O (4 at 2.29 and 4 at 2.40 Å). Al1 has 6 O at 1.92 Å [AlO₆ octahedron, angles 86 to 94°]. Al2 has 4 O at 1.77 Å [AlO₄ tetrahedron, angles 100 to 114°]. O has 2 Al at 1.77 and 1.92 Å (129° apart) and 2 Er at 2.29 and 2.40 Å. The shortest Er–Al distance is 2.98 Å, Al–Al 3.33 Å and Er–Er 3.65 Å.", "Formation energy: −3.368 eV per atom, from hcp Er (space group P6_3/mmc), fcc Al (space group Fm-3m) and O₂ molecules.", "Magnetism: no moments survive from a start with parallel spins. Er's 4f moment is left out, since its 4f electrons are held in the core.", "Band gap (PBEsol): 4.71 eV, direct, at Γ."]}, "run_times": {"this_calculation": ["The learned potential PET-OMat, first guess at the structure, which DFT may not use (80 atoms): 11 s on 4 vCPUs (Intel Xeon).", "Our DFT code, PBEsol single point, 2 runs (80 atoms): 10 s (4×4×4 k-mesh) and 27 s (3×3×3 k-mesh, spin-polarised) on 16 vCPUs.", "Our DFT code, PBEsol relaxation (80 atoms, 3×3×3 k-mesh, 4 steps): 42 s on 16 vCPUs (Intel Xeon).", "Our DFT code, PBEsol single point with band energies, 3 runs (80 atoms, 3×3×3 k-mesh): from 14 s (bands at 2 k-points) to 33 s (bands at 8 k-points) on 16 vCPUs, summing to 71 s.", "Together these used 41 vCPU-minutes."]}}